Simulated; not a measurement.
{"formula": "Hf2SnC", "space_group": "P6_3/mmc", "property": "cell", "units": {"volume": "Å³ per atom", "a": "Å", "c": "Å"}, "notes": ["A calculated cell leaves out zero-point and thermal expansion, unless its method names them.", "The starting structure is a calculated one from the Materials Project, with 8 atoms in the primitive cell.", "A method without structure_from relaxed the crystal itself. Its time sums all of its runs on this crystal, with any search of magnetic orders. A method with structure_from starts from that ground state, whose runs its time leaves out, and so does one with relaxed_again_from, which then relaxes the crystal by its own method. Runs on elements and free atoms, which many crystals share, are mostly left out too. Machines differ, so like runs' times can differ severalfold. K-points are counted before symmetry."], "calculated": {"the local density approximation": [{"method": "LDA", "program": "our DFT code", "values": {"volume": 16.54, "a": 3.273, "c": 14.259}, "vCPU_hours": 0.061, "longest_run": "Our DFT code, LDA relaxation (8 atoms, 900 k-points, 5 steps): 13 s on 4 vCPUs (AMD EPYC)"}], "GGAs": [{"method": "AM05", "program": "VASP 6.6.1", "values": {"volume": 16.91, "a": 3.301, "c": 14.337}}, {"method": "BLYP", "program": "our DFT code", "values": {"volume": 18.26, "a": 3.398, "c": 14.605}, "vCPU_hours": 0.081, "longest_run": "Our DFT code, BLYP single point with band energies (8 atoms, 432 k-points, bands at 144 k-points): 10 s on 4 vCPUs (AMD EPYC)"}, {"method": "PBE", "program": "our DFT code", "values": {"volume": 17.54, "a": 3.337, "c": 14.553}, "vCPU_hours": 0.066, "longest_run": "Our DFT code, PBE relaxation (8 atoms, 900 k-points, 5 steps): 14 s on 4 vCPUs (AMD EPYC)"}, {"method": "PBEsol", "program": "our DFT code", "values": {"volume": 16.95, "a": 3.297, "c": 14.403}, "vCPU_hours": 0.062, "longest_run": "Our DFT code, PBEsol relaxation (8 atoms, 900 k-points, 5 steps): 13 s on 4 vCPUs (AMD EPYC)"}, {"method": "revPBE", "program": "our DFT code", "values": {"volume": 17.8, "a": 3.353, "c": 14.628}, "vCPU_hours": 0.066, "longest_run": "Our DFT code, revPBE relaxation (8 atoms, 900 k-points, 5 steps): 14 s on 4 vCPUs (AMD EPYC)"}, {"method": "RPBE", "program": "our DFT code", "values": {"volume": 17.9, "a": 3.359, "c": 14.656}, "vCPU_hours": 0.082, "longest_run": "Our DFT code, RPBE single point with band energies (8 atoms, 432 k-points, bands at 150 k-points): 11 s on 4 vCPUs (AMD EPYC)"}, {"method": "PBEsol, at 300 K with vibrations, on the crystal relaxed again in that", "program": "Our DFT code; the learned potential PET-OMAD; the learned potential PET-MAD; the learned potential PET-OMat", "relaxed_again_from": "r²SCAN", "calculation": "quasi-harmonic phonons", "notes": ["Learned potentials only chose its wavevectors and screened its stability."], "values": {"volume": 17.09}, "details": {"volume": "and 16.95 without them"}, "vCPU_hours": 4.0, "longest_run": "Our DFT code, PBEsol single point (32 atoms, 60 k-points): 2.7 min on 16 vCPUs (Intel Xeon)"}], "GGAs with dispersion forces": [{"method": "BEEF-vdW", "program": "VASP 6.6.1", "values": {"volume": 17.56, "a": 3.345, "c": 14.5}}, {"method": "optB86b-vdW", "program": "VASP 6.6.1", "values": {"volume": 17.21, "a": 3.328, "c": 14.358}}, {"method": "optB88-vdW", "program": "VASP 6.6.1", "values": {"volume": 17.46, "a": 3.349, "c": 14.379}}, {"method": "PBE+D3", "program": "our DFT code", "values": {"volume": 17.05, "a": 3.303, "c": 14.443}, "vCPU_hours": 0.069, "longest_run": "Our DFT code, PBE+D3 relaxation (8 atoms, 900 k-points, 7 steps): 16 s on 4 vCPUs (AMD EPYC)"}, {"method": "rev-vdW-DF2", "program": "VASP 6.6.1", "values": {"volume": 17.25, "a": 3.331, "c": 14.362}}, {"method": "revPBE+D3", "program": "our DFT code", "values": {"volume": 16.91, "a": 3.291, "c": 14.42}, "vCPU_hours": 0.066, "longest_run": "Our DFT code, revPBE+D3 relaxation (8 atoms, 900 k-points, 6 steps): 15 s on 4 vCPUs (AMD EPYC)"}, {"method": "rVV10", "program": "VASP 6.6.1", "values": {"volume": 17.83, "a": 3.367, "c": 14.528}}, {"method": "vdW-DF-cx", "program": "VASP 6.6.1", "values": {"volume": 17.04, "a": 3.314, "c": 14.327}}, {"method": "vdW-DF2", "program": "VASP 6.6.1", "values": {"volume": 18.63, "a": 3.426, "c": 14.66}}, {"method": "vdW-DF3-opt2", "program": "VASP 6.6.1", "values": {"volume": 17.2, "a": 3.328, "c": 14.348}}], "meta-GGAs": [{"method": "LAK", "program": "VASP 6.6.1", "values": {"volume": 17.82, "a": 3.367, "c": 14.523}}, {"method": "MS2", "program": "VASP 6.6.1", "values": {"volume": 17.11, "a": 3.311, "c": 14.417}}, {"method": "OFR2", "program": "VASP 6.6.1", "values": {"volume": 17.11, "a": 3.324, "c": 14.305}}, {"method": "r²SCAN", "program": "our DFT code", "values": {"volume": 17.32, "a": 3.329, "c": 14.432}, "vCPU_hours": 0.1, "longest_run": "Our DFT code, r²SCAN single point with band energies (8 atoms, 432 k-points, bands at 150 k-points): 12 s on 4 vCPUs (AMD EPYC)"}, {"method": "r²SCAN", "program": "VASP 6.6.1", "values": {"volume": 17.31, "a": 3.337, "c": 14.36}}, {"method": "r²SCAN+D3", "program": "our DFT code", "values": {"volume": 17.1, "a": 3.314, "c": 14.386}, "vCPU_hours": 0.1, "longest_run": "Our DFT code, r²SCAN+D3 single point with band energies (8 atoms, 432 k-points, bands at 150 k-points): 12 s on 4 vCPUs (AMD EPYC)"}, {"method": "r²SCAN+D4", "program": "our DFT code", "values": {"volume": 17.21, "a": 3.322, "c": 14.408}, "vCPU_hours": 0.1, "longest_run": "Our DFT code, r²SCAN+D4 single point with band energies (8 atoms, 432 k-points, bands at 150 k-points): 12 s on 4 vCPUs (AMD EPYC)"}, {"method": "r²SCAN+rVV10", "program": "our DFT code", "values": {"volume": 17.15, "a": 3.317, "c": 14.398}, "vCPU_hours": 0.23, "longest_run": "Our DFT code, r²SCAN+rVV10 relaxation (8 atoms, 363 k-points, 6 steps): 14 s on 16 vCPUs (Intel Xeon)"}, {"method": "SCAN", "program": "VASP 6.6.1", "values": {"volume": 17.03, "a": 3.322, "c": 14.263}}, {"method": "r²SCAN, at 300 K with vibrations", "program": "Our DFT code; the learned potential PET-OMAD; the learned potential PET-MAD; the learned potential PET-OMat", "structure_from": "r²SCAN", "calculation": "quasi-harmonic phonons", "notes": ["Learned potentials only chose its wavevectors and screened its stability."], "values": {"volume": 17.46}, "details": {"volume": "and 17.32 without them"}, "vCPU_hours": 5.1, "longest_run": "Our DFT code, r²SCAN single point (32 atoms, 60 k-points): 2.7 min on 16 vCPUs (Intel Xeon)"}], "hybrid functionals": [{"method": "B3LYP", "program": "our DFT code", "values": {"volume": 17.9, "a": 3.371, "c": 14.551}, "vCPU_hours": 1.2, "longest_run": "Our DFT code, B3LYP relaxation (8 atoms, 128 k-points, 6 steps): 4.2 min on 16 vCPUs (AMD EPYC)"}, {"method": "HSE06", "program": "our DFT code", "values": {"volume": 17.31, "a": 3.316, "c": 14.546}, "vCPU_hours": 1.3, "longest_run": "Our DFT code, HSE06 relaxation (8 atoms, 128 k-points, 5 steps): 4.6 min on 16 vCPUs (Intel Xeon)"}, {"method": "HSE06+D3", "program": "our DFT code", "values": {"volume": 16.64, "a": 3.268, "c": 14.388}, "vCPU_hours": 1.0, "longest_run": "Our DFT code, HSE06+D3 relaxation (8 atoms, 128 k-points, 6 steps): 3.2 min on 16 vCPUs (AMD EPYC)"}, {"method": "HSEsol", "program": "our DFT code", "values": {"volume": 16.92, "a": 3.291, "c": 14.431}, "vCPU_hours": 1.2, "longest_run": "Our DFT code, HSEsol relaxation (8 atoms, 128 k-points, 5 steps): 4.2 min on 16 vCPUs (Intel Xeon)"}, {"method": "PBE0", "program": "our DFT code", "values": {"volume": 17.28, "a": 3.316, "c": 14.519}, "vCPU_hours": 1.2, "longest_run": "Our DFT code, PBE0 relaxation (8 atoms, 128 k-points, 5 steps): 4.2 min on 16 vCPUs (Intel Xeon)"}, {"method": "r²SCAN0", "program": "our DFT code", "values": {"volume": 17.18, "a": 3.312, "c": 14.469}, "vCPU_hours": 1.2, "longest_run": "Our DFT code, r²SCAN0 relaxation (8 atoms, 128 k-points, 6 steps): 4.0 min on 16 vCPUs (AMD EPYC)"}, {"method": "r²SCANh", "program": "our DFT code", "values": {"volume": 17.26, "a": 3.314, "c": 14.51}, "vCPU_hours": 1.9, "longest_run": "Our DFT code, r²SCANh relaxation (8 atoms, 128 k-points, 5 steps): 6.8 min on 16 vCPUs (Intel Xeon)"}]}, "without_a_value": [{"methods": ["revTPSS in VASP"], "why": "Our set-up doesn't run it."}, {"methods": ["AFQMC on the volume, on r²SCAN in our DFT code"], "why": "Our set-up doesn't run it: AFQMC isn't set up for Hf, for want of an atomic dataset with which its Hartree–Fock and RPA parts are known to be sound."}]}